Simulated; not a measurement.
{"formula": "NaBaInS3", "space_group": "Cmcm", "property": "effective masses", "method": {"name": "r²SCAN+rVV10 without spin–orbit coupling or phonons, as the bare bands' conductivity masses, averaged over each edge's carriers at 300 K", "program": "The DFT code and BoltzTraP2 26.3.1", "known_error": "In our tests against HSE06 with spin–orbit coupling, r²SCAN's mean masses were 8% off for the electrons of 12 semiconductors and 13% off for the holes of nine, which were mostly too light."}, "notes": ["A carrier's mass is the harmonic mean over directions.", "The distance to the next band is the least at one k-point, among the states within 0.1 eV of the edge.", "Spin–orbit coupling on its heavy atoms can change the masses markedly.", "Coordinates of k are in the reciprocal axes of the conventional cell.", "The remaining notes are on the crystal's structure and ground state.", "The gap in r²SCAN+rVV10 is typically 20 to 30% too narrow, by our tests."], "structure": {"cell": {"a": 4.156, "b": 14.119, "c": 10.381}, "sites": [["Na", "4a", 0, 0, 0], ["Ba", "4c", 0, 0.256, 0.25], ["In", "4c", 0, 0.5352, 0.25], ["S", "4c", 0, 0.9303, 0.25], ["S", "8f", 0, 0.3593, 0.5668]], "relaxed_in": "r²SCAN+rVV10", "starting_structure": "a calculated one from the Alexandria database"}, "values": {"electron_mass_mₑ": 0.45, "electron_masses_by_direction_mₑ": {"along a": 0.22, "along b": 0.82, "along c": 1.1}, "electron_density_of_states_mass_mₑ": 0.57, "effective_density_of_conduction_states_at_300_K_per_cm3": 1.1e+19, "conduction_bottom_at": "zone-boundary point k = (0, 1, 0)", "distance_to_the_next_conduction_band_eV": 0.15, "hole_mass_mₑ": 1.7, "hole_masses_by_direction_mₑ": {"along a": 1.1, "along c": 2.1, "along b": 3.1}, "hole_density_of_states_mass_mₑ": 3.4, "effective_density_of_valence_states_at_300_K_per_cm3": 1.6e+20, "valence_top_at": "Γ", "distance_to_the_next_valence_band_eV": 0.0}, "ground_state": {"method": "r²SCAN+rVV10", "program": "dft", "energy_above_hull_meV_per_atom": 72, "magnetic_order": "none"}, "run_times": {"this_property": ["r²SCAN+rVV10 single point with band energies, 6 runs (12 atoms, 48 k-points): from 8 s (bands at 42 k-points) to 27 s (bands at 320 k-points) on 16 vCPUs (Intel Xeon), summing to 95 s.", "BoltzTraP2, band interpolation and Boltzmann transport (12 atoms, 9 bands, 656 irreducible k-points): 14 s on 4 vCPUs (Intel Xeon).", "Together these used 26 vCPU-minutes."]}}